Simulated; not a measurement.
{"formula": "Sc13Al2", "space_group": "P-1", "property": "electric field gradients and quadrupole couplings", "method": {"name": "r²SCAN", "program": "dft", "known_error": "In our tests on 74 crystals, none a known magnet or with a U, 83 quadrupole couplings lay typically 10% from the measured ones, but small ones can be far off, and in four salts with nearly degenerate d orbitals Fe's Mössbauer splittings were mostly 1.6 to 3 times too large."}, "notes": ["The gradients are for atoms at rest. Vzz is the tensor's principal value of largest size. A coupling is the size of eQVzz/h, for the isotope's tabulated quadrupole moment Q (Stone, IAEA, INDC(NDS)-0833, 2021). A site's number counts its element's sites in the structure's order."], "caution": "Some of these results are doubtful; see the notes after them.", "structure": {"cell": {"a": 6.118, "b": 7.866, "c": 8.382, "alpha": 63.87, "beta": 89.07, "gamma": 79.88}, "sites": [["Sc", "1a", 0, 0, 0], ["Sc", "2i", 0.0423, 0.5018, 0.7086], ["Sc", "2i", 0.24, 0.0014, 0.5743], ["Sc", "2i", 0.252, 0.206, 0.1569], ["Sc", "2i", 0.2783, 0.6493, 0.9673], ["Sc", "2i", 0.4358, 0.168, 0.8178], ["Sc", "2i", 0.4665, 0.4001, 0.3813], ["Al", "2i", 0.1579, 0.7777, 0.3594]], "relaxed_in": "r²SCAN", "starting_structure": "a calculated one from the Alexandria database"}, "values": {"sites": {"Sc1": {"Vzz_1e21_V_per_m2": 3.41, "asymmetry": 0.02, "isotope": "45Sc", "quadrupole_coupling_size_MHz": 18.1, "highest_NQR_line_MHz": 3.88}, "Sc2": {"Vzz_1e21_V_per_m2": 2.56, "asymmetry": 0.97, "isotope": "45Sc", "quadrupole_coupling_size_MHz": 13.6, "highest_NQR_line_MHz": 2.62}, "Sc3": {"Vzz_1e21_V_per_m2": -1.96, "asymmetry": 0.86, "isotope": "45Sc", "quadrupole_coupling_size_MHz": 10.4, "highest_NQR_line_MHz": 2.06}, "Sc4": {"Vzz_1e21_V_per_m2": -2.55, "asymmetry": 0.33, "isotope": "45Sc", "quadrupole_coupling_size_MHz": 13.6, "highest_NQR_line_MHz": 2.87}, "Sc5": {"Vzz_1e21_V_per_m2": -1.91, "asymmetry": 0.44, "isotope": "45Sc", "quadrupole_coupling_size_MHz": 10.2, "highest_NQR_line_MHz": 2.14}, "Sc6": {"Vzz_1e21_V_per_m2": -2.28, "asymmetry": 0.5, "isotope": "45Sc", "quadrupole_coupling_size_MHz": 12.1, "highest_NQR_line_MHz": 2.53}, "Sc7": {"Vzz_1e21_V_per_m2": -1.98, "asymmetry": 0.79, "isotope": "45Sc", "quadrupole_coupling_size_MHz": 10.5, "highest_NQR_line_MHz": 2.1}, "Al": {"Vzz_1e21_V_per_m2": -0.81, "asymmetry": 0.3, "isotope": "27Al", "quadrupole_coupling_size_MHz": 2.87, "highest_NQR_line_MHz": 0.846}}}, "ground_state": {"method": "r²SCAN", "program": "dft", "energy_above_hull_meV_per_atom": 117, "magnetic_order": "ferrimagnetic", "kind_of_order_is_decided_in_this_method": false}, "notes_on_the_results": {"notes": ["By Löwdin's projections, Al's p orbital along the axis of Vzz holds 1.00 electrons, and the two across it 0.99 each on average. These counts move charge from anions to cations, so they compare only between sites with like neighbours, and to about 0.03 electron. In our tests an imbalance of under 0.2 electron followed the gradient poorly.", "At Sc1, Sc2, Sc3, Sc4, Sc5, Sc6 and Sc7, a coarser mesh of k-points may change the gradient by up to a quarter, or by 0.04 × 10²¹ V/m² where it is small.", "The gradients are those of the magnetic state, whose order, uneven filling of the orbitals or slight distortion can give a site a gradient or an asymmetry that the structure's symmetry forbids. Where it makes a site's atoms differ, the largest is given. Vzz runs from −1.91 to −1.81 at Sc5 and from −2.28 to −2.16 at Sc6. An NQR line leaves out the hyperfine field of that order, which would split it.", "Where the asymmetry is near 1, Vzz's sign and axis say little.", "The remaining notes are on the crystal's structure and ground state.", "The magnetic order is undecided, since the lowest states are too close to rank with confidence. DFT often gives a metal weak moments that the real one lacks, so this one's may not be real."]}, "run_times": {"this_property": ["r²SCAN single point with electric field gradients, 2 runs (15 atoms, spin-polarised): 3.4 min (240 k-points) and 8.2 min (576 k-points) on 16 vCPUs (AMD EPYC).", "r²SCAN single point (15 atoms, 288 k-points, spin-polarised): 4.8 min on 16 vCPUs (AMD EPYC).", "Together these used 4.4 vCPU-hours."]}}